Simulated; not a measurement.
{"formula": "Na3YbBr6", "space_group": "C2", "property": "Bader charges", "method": {"name": "r²SCAN+rVV10, with Bader's analysis of the density", "program": "our DFT code", "known_error": "In our tests on over 100 crystals, our DFT code's and VASP's mean charges of an element differed by 0.01 e in the median, and by about 0.3 e at most, in perchlorates, where our DFT code's match a calculation with all the electrons."}, "notes": ["A Bader charge is not an oxidation state: in a salt it's usually smaller, and in an alloy it also counts how the atoms share the space.", "Our own script averages the atoms' charges, and gives any maximum of the density on a bond between two like atoms of a non-metal or metalloid to those atoms.", "The values leave out spin–orbit coupling.", "The remaining notes are on the crystal's structure and ground state.", "r²SCAN binds trivalent Yb too weakly, by about 0.6 eV for each Yb atom beyond its usual error, and divalent YbCl₂ by 0.4, in our tests against measurement. It also puts Yb's filled 4f levels too high, which narrows the gap of a compound of divalent Yb or closes it.", "The ground state's two gaps alone don't show whether spin–orbit coupling has inverted the bands.", "Beside the open 4f shell of trivalent Ce, Eu or Yb, the gap in r²SCAN+rVV10 usually opens at the 4f levels, and was 4 to 8 times too narrow in our tests on five oxides.", "With spin–orbit coupling a gap in r²SCAN+rVV10 is usually too narrow, unless the bands are inverted, so it needn't be nearer the real one than the gap without.", "r²SCAN+rVV10 can choose the wrong magnetic order, or give one to a crystal that really has none."], "structure": {"cell": {"a": 7.249, "b": 12.427, "c": 7.015, "beta": 110.57}, "sites": [["Na", "2a", 0, 0, 0], ["Na", "2a", 0, 0.3315, 0], ["Na", "2b", 0, 0.493, 0.5], ["Yb", "2a", 0, 0.6687, 0], ["Br", "4c", 0.237, 0.509, 0.2407], ["Br", "4c", 0.2335, 0.6653, 0.7619], ["Br", "4c", 0.2417, 0.8265, 0.2406]], "relaxed_in": "r²SCAN+rVV10", "starting_structure": "a guess, made by putting other elements into another crystal's structure, and relaxing or resizing it with learned potentials"}, "values": {"mean_charges_e": {"Na": 0.87, "Yb": 1.95, "Br": -0.76}, "mean_basin_volumes_Å3": {"Na": 9.4, "Yb": 14.7, "Br": 41.5}}, "ground_state": {"method": "r²SCAN+rVV10", "program": "our DFT code", "energy_above_hull_meV_per_atom": 7, "magnetic_order": "antiferromagnetic"}, "run_times": {"this_property": ["Our DFT code, r²SCAN+rVV10 single point with Bader charges (20 atoms, 80 k-points, spin-polarised): 4.3 min on 16 vCPUs (Intel Xeon)."]}}